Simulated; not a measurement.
{"formula": "Rb2Zn3O4", "space_group": "C2/c", "property": "electric field gradients and quadrupole couplings", "method": {"name": "r²SCAN", "program": "dft", "known_error": "In our tests on 74 crystals, 83 quadrupole couplings of various elements lay typically 10% from the measured ones, and within 25% four times in five, though small ones can be far off."}, "notes": ["The gradients are for atoms at rest. Vzz is the tensor's principal value of largest size. A coupling is the size of eQVzz/h, for the isotope's tabulated quadrupole moment Q (Stone, IAEA, INDC(NDS)-0833, 2021). A site's number counts its element's sites in the structure's order.", "The remaining notes are on the crystal's structure and ground state.", "The gap of an oxide of Zn, Cd, In or tetravalent Sn in r²SCAN is often half the real one."], "values": {"sites": {"Rb": {"Vzz_1e21_V_per_m2": -6.67, "asymmetry": 0.45, "isotope": "87Rb", "quadrupole_coupling_size_MHz": 21.5, "highest_NQR_line_MHz": 11.1}, "Zn1": {"Vzz_1e21_V_per_m2": -6.28, "asymmetry": 0.18, "Vzz_axis": "at 35° to its shortest bond (to O)", "isotope": "67Zn", "quadrupole_coupling_size_MHz": 18.5, "highest_NQR_line_MHz": 5.52}, "Zn2": {"Vzz_1e21_V_per_m2": 4.43, "asymmetry": 0.1, "Vzz_axis": "at 83° to its shortest bond (to O)", "isotope": "67Zn", "quadrupole_coupling_size_MHz": 13.1, "highest_NQR_line_MHz": 3.91}, "O1": {"Vzz_1e21_V_per_m2": -3.54, "asymmetry": 0.17, "isotope": "17O", "quadrupole_coupling_size_MHz": 2.19, "highest_NQR_line_MHz": 0.653}, "O2": {"Vzz_1e21_V_per_m2": -7.16, "asymmetry": 0.71, "isotope": "17O", "quadrupole_coupling_size_MHz": 4.43, "highest_NQR_line_MHz": 1.23}}}, "structure": {"cell": {"a": 15.214, "b": 6.491, "c": 5.735, "beta": 101.25}, "sites": [["Rb", "8f", 0.1156, 0.1334, 0.5005], ["Zn", "4e", 0, 0.5162, 0.25], ["Zn", "8f", 0.1948, 0.3855, 0.0888], ["O", "8f", 0.0644, 0.3427, 0.0406], ["O", "8f", 0.2409, 0.3799, 0.7894]], "relaxed_in": "r²SCAN", "starting_structure": "a calculated one from the Materials Project"}, "ground_state": {"method": "r²SCAN", "program": "dft", "energy_above_hull_meV_per_atom": 0, "magnetic_order": "none"}, "run_times": {"this_property": ["r²SCAN single point with electric field gradients (18 atoms, 144 k-points): 9 s on 16 vCPUs (AMD EPYC)."]}}